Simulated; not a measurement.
{"formula": "Cs2TeI6", "space_group": "Fm-3m", "property": "point defect", "of": {"defect": "Cs vacancy"}, "method": {"name": "HSE06 supercell at one k-point, with the atoms held where r²SCAN+rVV10 left them after a search in PBEsol, and corrected for its size", "program": "VASP 6.6.1, with our DFT code for the band gap and the permittivities, and pydefect 0.10.1 for the correction", "known_error": "This sort of defect wasn't checked systematically, but donors' levels deeper than 0.1 eV were 0.3 eV from measured ones on average, and anion vacancies' 0.5 eV; it binds localised holes less deeply than our study in r²SCAN, by up to 2 eV in the widest gaps."}, "notes": ["Charges from +1 to −1 were calculated, in a supercell of 54 atoms whose images lie 14.3 Å apart. There, at one mean-value k-point, away from Γ, VASP relaxed seven defect structures with PBEsol, and then, with r²SCAN+rVV10, the best at each charge that the defect held. A relaxation stops, often at its first step in the second functional, once it is predicted to gain under 4 meV more in the first or 8 meV in the second, and that gain is counted. One that runs out of steps may have up to 50 meV left. The size correction (after Kumagai and Oba) uses a static permittivity of 9.0.", "The remaining notes are on the crystal's structure and ground state.", "The gap of a halide in r²SCAN+rVV10 is typically 25 to 35% too narrow, by our tests.", "With spin–orbit coupling a gap in r²SCAN+rVV10 is usually too narrow, so it needn't be nearer the real one than the gap without."], "caution": "Some of these results are doubtful; see the notes after them.", "values": {"host_band_gap_eV": 1.77, "stable_charges": [0, -1], "further_charges_may_be_stable": true, "transition_levels": [{"charges": "0/-1", "above_valence_band_eV": null, "below_conduction_band_eV": null}]}, "structure": {"cell": {"a": 11.683}, "sites": [["Cs", "8c", 0.25, 0.25, 0.25], ["Te", "4a", 0, 0, 0], ["I", "24e", 0.252, 0, 0]], "relaxed_in": "r²SCAN+rVV10", "starting_structure": "a calculated one from the Materials Project"}, "ground_state": {"method": "r²SCAN+rVV10", "program": "our DFT code", "energy_above_hull_meV_per_atom": 0, "magnetic_order": "none"}, "notes_on_the_results": {"notes": ["VASP then ran HSE06 on two of the defect's structures and on the perfect cell, with the atoms held. Those are the states that were stable in r²SCAN or might become so, and the hybrid hasn't tested any other charge. The valence-band top is the perfect cell's highest level, moved by r²SCAN's step from its k-point to the true top, and the gap of 1.8 eV is HSE06's by our DFT code. These values leave out spin–orbit coupling, which narrows the ground state's gap by 0.23 eV.", "As the Fermi level rises through the gap, the defect's charge goes from 0 to −1. (0/−1) isn't settled: at a charge of 0, the study in r²SCAN, with self-interaction taken out, traps its hole, and the hybrid binds it less than that study does, and by under 0.6 eV if at all, on a structure from that study. It isn't known whether the defect can turn positive.", "Counting from the valence-band top, the study from r²SCAN+rVV10's energies, in the same gap, has (0/−1) at 0.44 eV. That study's energy at a charge of 0 isn't plain r²SCAN's, whose self-interaction tends to spread a carrier. The trapped hole's energy is taken from its orbital, as calculated in the same structure without that carrier.", "At a charge of −1, its 12 nearest I (at first 4.13 Å away) move about 0.05 Å outwards.", "With self-interaction taken out, the study in r²SCAN traps a hole 0.44 eV from the valence-band top, at a charge of 0. Methods can differ by half an eV or more on such a carrier, even on one structure.", "These further numbers aren't settled. A state at a charge of 0 isn't counted, since a carrier is bound less than in r²SCAN with its self-interaction taken out. If it is counted, then by HSE06's own states, at 0 and −1, (0/−1) lies 0.00 eV above the valence-band top.", "No starting structure put a second hole into the first one's distortion, so a state with two may lie lower than any here, which would deepen its level or add one."]}, "run_times": {"this_property": ["Our DFT code, r²SCAN single point, 2 runs (9 atoms): 7 s (3×3×3 k-mesh) and 9 s (5×5×5 k-mesh) on 4 vCPUs (Intel Xeon).", "Our DFT code, r²SCAN single point with band energies, 3 runs (9 atoms, 3×3×3 k-mesh): from 9 s (bands at 15 k-points) to 11 s (bands at 22 k-points) on 4 vCPUs (Intel Xeon), summing to 30 s.", "Our DFT code, HSE06 single point (9 atoms, 4×4×4 k-mesh): 51 s on 16 vCPUs (Intel Xeon).", "Our DFT code, r²SCAN single point with band energies (9 atoms, 4×4×4 k-mesh, bands at 4 k-points): 11 s on 4 vCPUs (Intel Xeon).", "Our DFT code, r²SCAN DFPT Γ-point phonons, permittivity and Born charges with their ground state (9 atoms, 4×4×4 k-mesh, further k-points of its own for the field's response): 54 s on 16 vCPUs (Intel Xeon).", "pydefect, finite-size charge corrections, 15 runs: 2 to 3 s each on 4 vCPUs, summing to 37 s.", "Its runs, timed or not, include those on the perfect crystal, and the semilocal search for the defect's structures."]}}